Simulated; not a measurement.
{"formula": "K7(P6O18)(NO3)·H2O", "space_group": "P1", "property": "spin–orbit splittings at the band edges", "method": {"name": "r²SCAN with spin–orbit coupling", "program": "dft", "known_error": "In our tests on 11 semiconductors with no atom heavier than tellurium, r²SCAN's split-off energies were typically 5% under the measured ones (in Carrier and Wei, arXiv:cond-mat/0403409), while its gaps are usually too narrow, and its spin splittings have had only one test against measurement (Sakano et al., arXiv:1205.3005)."}, "notes": ["The bands, and so the gap, were made self-consistent with spin–orbit coupling, with no atom moved.", "Coordinates of k are in the reciprocal axes of the conventional cell.", "The remaining notes are on the crystal's structure and ground state.", "The gap in r²SCAN is typically 20 to 30% too narrow, by our tests."], "values": {"r²SCAN_gap_without_the_coupling_eV": 4.31, "r²SCAN_gap_with_the_coupling_eV": 4.31, "valence_top_at": "zone-boundary point k = (0.5, 0.5, 0.5)", "conduction_bottom_at": "zone-boundary point k = (0, 0.5, 0)", "valence_spin_splitting_meV": 0, "valence_spin_splitting_coefficient_α_eV_Å": "under 0.05", "conduction_spin_splitting_meV": 0, "conduction_spin_splitting_coefficient_α_eV_Å": "under 0.05"}, "structure": {"cell": {"a": 6.528, "b": 9.693, "c": 9.736, "alpha": 75.78, "beta": 73.18, "gamma": 73.64}, "sites": [["K", "1a", 0, 0, 0], ["K", "1a", 0.0392, 0.605, 0.3833], ["K", "1a", 0.5325, 0.2915, 0.2764], ["K", "1a", 0.5677, 0.9016, 0.6722], ["K", "1a", 0.6001, 0.7415, 0.1142], ["K", "1a", 0.7806, 0.4559, 0.8372], ["K", "1a", 0.9422, 0.1798, 0.5723], ["P", "1a", 0.1019, 0.3104, 0.1317], ["P", "1a", 0.1059, 0.754, 0.744], ["P", "1a", 0.2102, 0.5918, 0.0165], ["P", "1a", 0.349, 0.3139, 0.651], ["P", "1a", 0.4636, 0.1523, 0.9228], ["P", "1a", 0.4681, 0.5939, 0.5358], ["N", "1a", 0.1107, 0.9456, 0.3624], ["H", "1a", 0.5111, 0.9724, 0.2898], ["H", "1a", 0.7475, 0.9447, 0.3117], ["O", "1a", 0.0385, 0.7038, 0.0924], ["O", "1a", 0.0936, 0.3362, 0.2779], ["O", "1a", 0.0982, 0.4627, 0.0163], ["O", "1a", 0.1258, 0.9073, 0.723], ["O", "1a", 0.134, 0.3806, 0.6115], ["O", "1a", 0.1745, 0.8724, 0.2633], ["O", "1a", 0.2235, 0.6891, 0.5945], ["O", "1a", 0.2382, 1.0031, 0.3915], ["O", "1a", 0.2734, 0.6533, 0.8442], ["O", "1a", 0.2939, 0.2504, 0.8229], ["O", "1a", 0.3473, 0.2165, 0.0721], ["O", "1a", 0.4222, 0.5304, 0.0616], ["O", "1a", 0.4473, 0.998, 0.9448], ["O", "1a", 0.4712, 0.439, 0.648], ["O", "1a", 0.4774, 0.5711, 0.3882], ["O", "1a", 0.5105, 0.2001, 0.5711], ["O", "1a", 0.6358, 0.6553, 0.5612], ["O", "1a", 0.6656, 0.9614, 0.2379], ["O", "1a", 0.6817, 0.1904, 0.8639], ["O", "1a", 0.8861, 0.7182, 0.8002], ["O", "1a", 0.9134, 0.9631, 0.435], ["O", "1a", 0.9356, 0.2458, 0.1094]], "relaxed_in": "r²SCAN", "starting_structure": "a measured one from the Crystallography Open Database"}, "ground_state": {"method": "r²SCAN", "program": "dft", "energy_above_hull_meV_per_atom": 12, "magnetic_order": "none"}, "notes_on_the_results": {"notes": ["Without the coupling, neither edge is a threefold level that lies clear of the other bands, so no split-off energy is given.", "Spins at the valence edge: the band's two branches lie within 1 meV of each other. Near the zone-boundary point k = (0.5, 0.5, 0.5) they have no splitting that is linear in k, or one with a coefficient under 0.05 eV Å.", "Spins at the conduction edge: the band's two branches lie within 1 meV of each other. Near the zone-boundary point k = (0, 0.5, 0) they have no splitting that is linear in k, or one with a coefficient under 0.05 eV Å."]}, "run_times": {"this_property": ["r²SCAN+SOC single point with band energies (38 atoms, 18 k-points, with a search for the band edges over many further k-points): 3.3 min on 16 vCPUs (AMD EPYC)."]}}